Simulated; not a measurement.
{"formula": "Li6O(PO4)Cl", "space_group": "F-43m", "property": "band gap under pressure", "method": {"name": "r²SCAN, from cells of slightly less and more volume with the shape and atoms relaxed, at 0 K", "program": "dft", "known_error": "In our tests of r²SCAN on nine mostly stiff crystals without moments, the gap's dE/d ln V was on average 1.0 eV from the measured one and its dE/dP 7 meV per GPa, though a soft crystal's error per GPa can be many times that."}, "notes": ["The remaining notes are on the crystal's structure and ground state.", "The gap in r²SCAN is typically 20 to 30% too narrow, by our tests."], "structure": {"cell": {"a": 8.207}, "sites": [["Li", "24f", 0.2334, 0, 0], ["P", "4c", 0.25, 0.25, 0.25], ["O", "4a", 0, 0, 0], ["O", "16e", 0.3586, 0.3586, 0.3586], ["Cl", "4d", 0.75, 0.75, 0.75]], "relaxed_in": "r²SCAN", "starting_structure": "a calculated one from the Materials Project"}, "values": {"gap_slope_with_pressure_meV_per_GPa": 99.1, "gap_slope_with_log_volume_eV": -6.54, "least_direct_gap_slope_with_log_volume_eV": -6.54, "hydrostatic_bulk_modulus_GPa": 66.0}, "ground_state": {"method": "r²SCAN", "program": "dft", "energy_above_hull_meV_per_atom": 5, "band_gap_eV": 6.31, "magnetic_order": "none"}, "notes_on_the_results": {"notes": ["With 2% less and more volume (steps of 0.02 in ln V), and the shape and atoms relaxed, the pressure changes by +1.38 and −1.26 GPa, which is a bulk modulus of 66.0 GPa.", "The r²SCAN gap changes by +133 meV when squeezed and by −129 meV when stretched, so dE/d ln V is −6.54 eV and dE/dP is 99.1 meV per GPa.", "The gap stays direct, so the least direct gap has nearly the same slope."]}, "run_times": {"this_property": ["r²SCAN relaxation in a fixed cell, 3 runs (13 atoms, 7×7×7 k-mesh): from 11 s (1 step) to 20 s (4 steps) on 4 vCPUs (AMD EPYC), summing to 50 s.", "r²SCAN single point with band energies, 3 runs (13 atoms, 4×4×4 k-mesh, bands at 22 k-points): 7 to 8 s each on 4 vCPUs (AMD EPYC), summing to 22 s.", "Together these used 4.8 vCPU-minutes."]}}